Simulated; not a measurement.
{"formula": "Ta2Nb3Ru3", "space_group": "R3m", "property": "electric field gradients and quadrupole couplings", "method": {"name": "r²SCAN", "program": "dft", "known_error": "In our tests on 74 crystals, 83 quadrupole couplings of various elements lay typically 10% from the measured ones, and within 25% four times in five, though small ones can be far off."}, "notes": ["The gradients are for atoms at rest. Vzz is the tensor's principal value of largest size. A coupling is the size of eQVzz/h, for the isotope's tabulated quadrupole moment Q (Stone, IAEA, INDC(NDS)-0833, 2021). A site's number counts its element's sites in the structure's order.", "Spin–orbit coupling is left out, which can move the gradients at and beside Ta. In our tests it moved some heavy elements' by next to nothing, and Bi's in Bi₂Se₃ by over half."], "caution": "Some of these results are doubtful; see the notes after them.", "values": {"sites": {"Ta1": {"Vzz_1e21_V_per_m2": 3.11, "asymmetry": 0.0, "isotope": "181Ta", "quadrupole_coupling_size_MHz": 239, "highest_NQR_line_MHz": 51.1}, "Ta2": {"Vzz_1e21_V_per_m2": -1.39, "asymmetry": 0.0, "isotope": "181Ta", "quadrupole_coupling_size_MHz": 107, "highest_NQR_line_MHz": 22.9}, "Nb1": {"Vzz_1e21_V_per_m2": -0.72, "asymmetry": 0.0, "Vzz_axis": "along c (along its bonds to Nb and Ta)", "isotope": "93Nb", "quadrupole_coupling_size_MHz": 5.53, "highest_NQR_line_MHz": 0.922}, "Nb2": {"Vzz_1e21_V_per_m2": 1.11, "asymmetry": 0.0, "Vzz_axis": "along c (along its bonds to Nb and Ru)", "isotope": "93Nb", "quadrupole_coupling_size_MHz": 8.6, "highest_NQR_line_MHz": 1.43}, "Nb3": {"Vzz_1e21_V_per_m2": -0.57, "asymmetry": 0.0, "Vzz_axis": "along c (towards a neighbouring Ru)", "isotope": "93Nb", "quadrupole_coupling_size_MHz": 4.41, "highest_NQR_line_MHz": 0.734}, "Ru1": {"Vzz_1e21_V_per_m2": 0.17, "asymmetry": 0.0, "isotope": "101Ru", "quadrupole_coupling_size_MHz": 1.89, "highest_NQR_line_MHz": 0.567}, "Ru2": {"Vzz_1e21_V_per_m2": -0.3, "asymmetry": 0.0, "isotope": "101Ru", "quadrupole_coupling_size_MHz": 3.3, "highest_NQR_line_MHz": 0.991}, "Ru3": {"Vzz_1e21_V_per_m2": 0.14, "asymmetry": 0.0, "isotope": "101Ru", "quadrupole_coupling_size_MHz": 1.57, "highest_NQR_line_MHz": 0.471}}}, "structure": {"cell": {"a": 4.497, "c": 22.122}, "sites": [["Ta", "3a", 0, 0, 0], ["Ta", "3a", 0, 0, 0.4998], ["Nb", "3a", 0, 0, 0.1248], ["Nb", "3a", 0, 0, 0.2488], ["Nb", "3a", 0, 0, 0.7507], ["Ru", "3a", 0, 0, 0.3715], ["Ru", "3a", 0, 0, 0.625], ["Ru", "3a", 0, 0, 0.878]], "relaxed_in": "r²SCAN", "starting_structure": "a calculated one from the Alexandria database"}, "ground_state": {"method": "r²SCAN", "program": "dft", "energy_above_hull_meV_per_atom": 7, "magnetic_order": "none"}, "notes_on_the_results": {"notes": ["By Löwdin's projections, Nb1's d orbitals hold 4.67 electrons, and dxy + dx²−y² − (dxz + dyz)/2 − dz² is +0.02, with z along the axis of Vzz; Nb2's d orbitals hold 4.15 electrons, and dxy + dx²−y² − (dxz + dyz)/2 − dz² is −0.09, with z along the axis of Vzz; Nb3's d orbitals hold 4.18 electrons, and dxy + dx²−y² − (dxz + dyz)/2 − dz² is +0.08, with z along the axis of Vzz. These counts move charge from anions to cations, so they compare only between sites with like neighbours, and to about 0.03 electron. A positive imbalance makes Vzz more positive, but uneven p orbitals, which aren't counted, often outweigh it.", "At Ta1, Ta2, Ru1, Ru2 and Ru3, a coarser mesh of k-points may change the gradient by up to a quarter, or by 0.04 × 10²¹ V/m² where it is small."]}, "run_times": {"this_property": ["r²SCAN single point with electric field gradients (8 atoms, 2,916 k-points): 19 s on 16 vCPUs (AMD EPYC).", "r²SCAN single point with electric field gradients (8 atoms, 1,372 k-points): 36 s on 4 vCPUs (AMD EPYC).", "r²SCAN single point (8 atoms, 864 k-points): 33 s on 4 vCPUs (AMD EPYC).", "Together these used 9.7 vCPU-minutes."]}}